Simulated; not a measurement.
{"formula": "Ca2Ir2GaSn3", "space_group": "Cm", "property": "electric field gradients and quadrupole couplings", "method": {"name": "r²SCAN", "program": "dft", "known_error": "These runs use's own PAW data, which differ from the ground state's."}, "notes": ["The gradients are for atoms at rest. Vzz is the tensor's principal value of largest size. A coupling is the size of eQVzz/h, for the isotope's tabulated quadrupole moment Q (Stone, IAEA, INDC(NDS)-0833, 2021). A site's number counts its element's sites in the structure's order.", "Spin–orbit coupling is left out, which can move the gradients at and beside Ir and Sn. In our tests it moved some heavy elements' by next to nothing, and Bi's in Bi₂Se₃ by over half."], "caution": "Some of these results are doubtful; see the notes after them.", "values": {"sites": {"Ca1": {"Vzz_1e21_V_per_m2": -3.65, "asymmetry": 0.74, "isotope": "43Ca", "quadrupole_coupling_size_MHz": 3.6, "highest_NQR_line_MHz": 0.727}, "Ca2": {"Vzz_1e21_V_per_m2": 3.17, "asymmetry": 0.96, "isotope": "43Ca", "quadrupole_coupling_size_MHz": 3.13, "highest_NQR_line_MHz": 0.604}, "Ir1": {"Vzz_1e21_V_per_m2": -7.86, "asymmetry": 0.24, "Vzz_axis": "along b", "isotope": "191Ir", "quadrupole_coupling_size_MHz": 155, "highest_NQR_line_MHz": 78.3}, "Ir2": {"Vzz_1e21_V_per_m2": -8.86, "asymmetry": 0.35, "Vzz_axis": "along b", "isotope": "191Ir", "quadrupole_coupling_size_MHz": 175, "highest_NQR_line_MHz": 89.1}, "Ga": {"Vzz_1e21_V_per_m2": 9.49, "asymmetry": 0.12, "isotope": "69Ga", "quadrupole_coupling_size_MHz": 39.3, "highest_NQR_line_MHz": 19.7}, "Sn1": {"Vzz_1e21_V_per_m2": 15.2, "asymmetry": 0.2}, "Sn2": {"Vzz_1e21_V_per_m2": 10.3, "asymmetry": 0.44}, "Sn3": {"Vzz_1e21_V_per_m2": 15.7, "asymmetry": 0.08}}}, "structure": {"cell": {"a": 10.791, "b": 4.298, "c": 7.41, "beta": 90.12}, "sites": [["Ca", "2a", 0, 0, 0], ["Ca", "2a", 0.1358, 0, 0.5248], ["Ir", "2a", 0.2742, 0, 0.9953], ["Ir", "2a", 0.8502, 0, 0.5053], ["Ga", "2a", 0.7256, 0, 0.8061], ["Sn", "2a", 0.4177, 0, 0.2987], ["Sn", "2a", 0.4235, 0, 0.7067], ["Sn", "2a", 0.7066, 0, 0.2015]], "relaxed_in": "r²SCAN", "starting_structure": "a calculated one from the Open Quantum Materials Database"}, "ground_state": {"method": "r²SCAN", "program": "dft", "energy_above_hull_meV_per_atom": 10, "magnetic_order": "none"}, "notes_on_the_results": {"notes": ["By Löwdin's projections in the DFT code, Ir1's d orbitals hold 8.23 electrons, and dxy + dx²−y² − (dxz + dyz)/2 − dz² is −0.03, with z along the axis of Vzz; Ir2's d orbitals hold 8.23 electrons, and dxy + dx²−y² − (dxz + dyz)/2 − dz² is −0.04, with z along the axis of Vzz. These counts move charge from anions to cations, so they compare only between sites with like neighbours, and to about 0.03 electron. A positive imbalance makes Vzz more positive, but uneven p orbitals, which aren't counted, often outweigh it.", "The gradient at Ir1 and Ir2 is less sure than the known error says.", "At Ca1, Ca2, Ga, Sn1, Sn2 and Sn3, a coarser mesh of k-points may change the gradient by up to a quarter, or by 0.04 × 10²¹ V/m² where it is small.", "Where the asymmetry is near 1, Vzz's sign and axis say little."]}, "run_times": {"this_property": ["r²SCAN single point with electric field gradients (8 atoms, 2,304 k-points): 2.6 min on 16 vCPUs (Intel Xeon).", "r²SCAN single point with electric field gradients on a coarser k-mesh as a check (8 atoms, 1,080 k-points): 1.8 min on 4 vCPUs (Intel Xeon).", "r²SCAN single point (8 atoms, 540 k-points): 23 s on 16 vCPUs (AMD EPYC).", "Together these used 55 vCPU-minutes."]}}